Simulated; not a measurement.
{"formula": "C16H14O2S", "space_group": "P-1", "property": "Bader charges", "method": {"name": "r²SCAN+rVV10, with Bader's analysis of the density", "program": "our DFT code", "known_error": "In our tests on over 100 crystals, our DFT code's and VASP's mean charges of an element differed by 0.01 e in the median, and by about 0.3 e at most, in perchlorates, where our DFT code's match a calculation with all the electrons."}, "notes": ["Sites are numbered by element in the order of the structure's list, and are given only where an element's atoms differ by 0.05 e or more.", "A Bader charge is not an oxidation state: in a salt it's usually smaller, and in an alloy it also counts how the atoms share the space.", "Our own script averages the atoms' charges, and gives any maximum of the density on a bond between two like atoms of a non-metal or metalloid to those atoms.", "The remaining notes are on the crystal's structure and ground state.", "In a crystal of molecules, the gap in r²SCAN+rVV10 was typically 35 to 45% narrower than by G₀W₀ in our tests."], "values": {"mean_charges_e": {"C": 0.02, "H": 0.06, "O": -1.25, "S": 1.39}, "charges_of_unlike_sites_e": {"C1": -0.03, "C2": -0.04, "C3": -0.04, "C4": 0.0, "C5": -0.01, "C6": -0.04, "C7": 0.02, "C8": -0.03, "C9": 0.0, "C10": -0.03, "C11": -0.2, "C12": 0.0, "C13": -0.02, "C14": 0.42, "C15": 0.46, "C16": -0.17, "H1": 0.07, "H2": 0.07, "H3": 0.05, "H4": 0.05, "H5": 0.07, "H6": 0.05, "H7": 0.11, "H8": 0.02, "H9": 0.08, "H10": 0.04, "H11": 0.05, "H12": 0.05, "H13": 0.1, "H14": 0.01, "O1": -1.16, "O2": -1.34}, "mean_basin_volumes_Å3": {"C": 10.6, "H": 6.7, "O": 16.1, "S": 16.1}}, "structure": {"cell": {"a": 5.306, "b": 8.613, "c": 14.173, "alpha": 80.81, "beta": 91.52, "gamma": 84.62}, "sites": [["C", "2i", 0.0375, 0.3298, 0.4457], ["C", "2i", 0.033, 0.9424, 0.3185], ["C", "2i", 0.0725, 0.8776, 0.1333], ["C", "2i", 0.0416, 0.5768, 0.6426], ["C", "2i", 0.0935, 0.4064, 0.2761], ["C", "2i", 0.1298, 0.0215, 0.8451], ["C", "2i", 0.1501, 0.9861, 0.7523], ["C", "2i", 0.2331, 0.8411, 0.2963], ["C", "2i", 0.249, 0.2191, 0.4557], ["C", "2i", 0.2551, 0.8088, 0.2036], ["C", "2i", 0.2511, 0.2772, 0.044], ["C", "2i", 0.3032, 0.2939, 0.2839], ["C", "2i", 0.2696, 0.4579, 0.6503], ["C", "2i", 0.3753, 0.204, 0.3733], ["C", "2i", 0.3583, 0.8807, 0.7283], ["C", "2i", 0.4814, 0.2381, 0.2192], ["H", "2i", 0.0186, 0.9693, 0.3903], ["H", "2i", 0.0356, 0.48, 0.2082], ["H", "2i", 0.0865, 0.8492, 0.0616], ["H", "2i", 0.0703, 0.6548, 0.4918], ["H", "2i", 0.0803, 0.311, 0.08], ["H", "2i", 0.2767, 0.1491, 0.048], ["H", "2i", 0.2477, 0.3374, -0.0297], ["H", "2i", 0.2123, 0.3376, 0.6597], ["H", "2i", 0.309, 0.1464, 0.5235], ["H", "2i", 0.276, 0.9728, 0.8994], ["H", "2i", 0.3732, 0.7871, 0.3518], ["H", "2i", 0.3911, 0.4661, 0.7123], ["H", "2i", 0.4084, 0.7278, 0.1859], ["H", "2i", 0.3809, 0.4751, 0.5865], ["O", "2i", 0.4202, 0.9021, 0.634], ["O", "2i", 0.5336, 0.4916, 0.8926], ["S", "2i", 0.4766, 0.6638, 0.8976]], "relaxed_in": "r²SCAN+rVV10", "starting_structure": "a measured one from the Crystallography Open Database"}, "ground_state": {"method": "r²SCAN+rVV10", "program": "our DFT code", "energy_above_hull_meV_per_atom": 200, "magnetic_order": "none"}, "notes_on_the_results": {"notes": ["The remaining notes are on the crystal's structure and ground state.", "Its volume ends 8% smaller and its cell's c ends 6% shorter than in the measured structure from which it began. The calculation leaves out thermal and zero-point expansion."]}, "run_times": {"this_property": ["Our DFT code, r²SCAN+rVV10 single point with Bader charges (66 atoms, 80 k-points): 70 s on 16 vCPUs (Intel Xeon)."]}}